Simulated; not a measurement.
{"formula": "CdZnMnTe3", "space_group": "Imm2", "property": "magnetic ground state among collinear orders", "method": {"name": "r²SCAN+rVV10", "program": "dft", "known_error": "On insulators without a U in our tests, it told rightly whether a magnet has a net moment or is an antiferromagnet in 124 of 135, missed measured ordered moments by 0.4 μB on average, and gave an order to 9 of 22 that really have none. Its competing phases and elements may have used any of our builds. Put on one zero, their energies agreed within 0.13 meV per atom in nine of ten, but about one magnetic run in fifty ended in another state."}, "notes": ["The moments are spins alone, and a site's is that within a sphere whose radius is about 0.4 of its atom's shortest bond.", "The values with spin–orbit coupling rest on a further run, with no atom moved and the spins started along c. All the others leave it out.", "Without a U, the gap in r²SCAN+rVV10 of a compound with moments on an open d shell can be several times too narrow.", "With spin–orbit coupling a gap in r²SCAN+rVV10 is usually too narrow, so it needn't be nearer the real one than the gap without."], "caution": "Some of these results are doubtful; see the notes after them.", "values": {"magnetic_order": "antiferromagnetic", "kind_of_order_is_decided_in_this_method": true, "net_moment_μB_per_formula_unit": 0.0, "site_moments_μB": {"Mn": [4.32, -4.32]}, "with_spin_orbit": {"sizes_of_spin_moments_μB": {"Mn": 4.32}}, "without_it_on_the_same_k_points": {"sizes_of_spin_moments_μB": {"Mn": 4.32}}, "list_of_orders": [{"order": "the ground state's order (spins opposed in all of the Mn–Mn pairs at 4.45 Å and half at 10.01 Å)", "energy_meV_per_magnetic_atom": -62}, {"order": "spins opposed in half of the Mn–Mn pairs at 4.45 Å and half at 10.01 Å", "energy_meV_per_magnetic_atom": -33}, {"order": "spins opposed in none of the Mn–Mn pairs at 4.45 Å and all at 10.01 Å", "energy_meV_per_magnetic_atom": -3.3}, {"order": "parallel spins", "energy_meV_per_magnetic_atom": 0}]}, "structure": {"cell": {"a": 4.419, "b": 4.432, "c": 19.05}, "sites": [["Cd", "2a", 0, 0, 0], ["Zn", "2a", 0, 0, 0.333], ["Mn", "2a", 0, 0, 0.6726], ["Te", "2b", 0, 0.5, 0.2556], ["Te", "2b", 0, 0.5, 0.591], ["Te", "2b", 0, 0.5, 0.91]], "relaxed_in": "r²SCAN+rVV10", "starting_structure": "a calculated one from the Materials Project"}, "ground_state": {"method": "r²SCAN+rVV10", "program": "dft", "energy_above_hull_meV_per_atom": 18}, "notes_on_the_results": {"notes": ["By their coarse meshes of k-points, the list's energies can be several meV off.", "Spins are opposed in all of the Mn–Mn pairs at 4.43 Å and in none at 6.26 Å. The spins form alternating (110) layers, 3.1 Å apart.", "This is the lowest state found from five collinear starts. The list's distances and energies, per Mn, are from rougher runs with fewer k-points, on the structure relaxed from parallel spins. With the two compared states relaxed and with the full k-points, this state lies 63 meV per Mn below parallel spins."]}}